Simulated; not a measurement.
{"formula": "YMgGa4", "space_group": "Immm", "property": "relaxed structure and formation energy", "method": {"name": "r²SCAN", "program": "dft", "known_error": "On alloys and other crystals with few anions or none in our tests, it missed measured formation enthalpies by 0.05 eV per atom and volumes by 1.5% on average. Its competing phases and elements may have used any of our builds. Put on one zero, their energies agreed within 0.13 meV per atom in nine of ten, but about one magnetic run in fifty ended in another state."}, "notes": ["A learned potential took the relaxation's first steps, and DFT finished it. No distortion of lower symmetry was looked for, except any that an order of spins or orbitals brings, so the crystal may be unstable against one.", "The hull is built from a list of measured and predicted phases of these elements, in the same method. Most of those were relaxed by a learned potential and then loosely by DFT, which in a few left the potential's cell as it was.", "In our tests the cohesive energies of 22 transition metals missed by 0.4 eV per atom on average, and a compound carries its elements' errors in proportion.", "The states at the Fermi level are averaged over about 0.1 eV.", "The formation energy is relative to hcp Y (ferromagnetic in r²SCAN, unlike the real metal; the moments lower that metal by about 40 meV per Y atom), hcp Mg and α-Ga."], "structure": {"cell": {"a": 4.296, "b": 6.704, "c": 7.954}, "sites": [["Y", "2a", 0, 0, 0], ["Mg", "2d", 0.5, 0, 0.5], ["Ga", "8l", 0, 0.2074, 0.336]], "relaxed_in": "r²SCAN", "before_relaxation": {"source": "a calculated one from the Alexandria database", "space_group": "Immm", "cell": {"a": 4.347, "b": 6.688, "c": 8.07}, "sites": [["Y", "2a", 0, 0, 0], ["Mg", "2d", 0.5, 0, 0.5], ["Ga", "8l", 0, 0.2124, 0.3356]]}}, "values": {"formation_energy_eV_per_atom": -0.433, "energy_above_hull_meV_per_atom": 28, "cohesive_energy_eV_per_atom": 3.3, "band_gap_eV": 0.0, "states_at_fermi_level_per_eV_per_atom": 0.3, "unenhanced_sommerfeld_coefficient_mJ_per_K2_per_mol_of_atoms": 0.71, "density_g_per_cm3": 5.68, "volume_Å3_per_atom": 19.09, "magnetic_order": "none", "dimensions_of_bonding": 3, "is_polar": false, "nearest_neighbours_Å": {"Ga–Ga": 2.61, "Mg–Ga": 2.87, "Y–Ga": 3.01}, "neighbours": {"Y": "12 Ga (4 at 3.01 and 8 at 3.19 Å) and 2 Mg at 3.35 Å", "Mg": "12 Ga (8 at 2.87 and 4 at 3.32 Å) and 2 Y at 3.35 Å", "Ga": "4 Ga (3 at 2.61 and 1 at 2.78 Å), 3 Mg (2 at 2.87 and 1 at 3.32 Å) and 3 Y (1 at 3.01 and 2 at 3.19 Å)"}, "lowest_mixture_of_other_formulas": [{"formula": "MgGa2", "space_group": "P6_3/mmc", "share_of_atoms": 0.5, "formation_energy_eV_per_atom": -0.149, "structure_is_from": "the Materials Project"}, {"formula": "YGa2", "space_group": "P6/mmm", "share_of_atoms": 0.5, "formation_energy_eV_per_atom": -0.773, "structure_is_from": "the Materials Project"}], "energy_above_that_mixture_meV_per_atom": 28}, "notes_on_the_results": {"notes": ["Another structure of this formula, one from OQMD in space group P-6m2, lies 5 meV per atom below the crystal. That structure has a formation energy of −0.439 eV per atom and 19.0 Å³ per atom, and is listed with 6 atoms in its primitive cell. On its own mesh of k-points, that structure's gap is zero in r²SCAN.", "No lower state came from starting with parallel or opposed spins."]}, "run_times": {"relaxation_and_ground_state": ["The learned potential PET-MAD, first guess at the structure, which DFT may not use (6 atoms): 11 s on 4 vCPUs (AMD EPYC).", "r²SCAN single point, 8 runs: from 6 s (6 atoms, 288 k-points, light settings) to 15 s (12 atoms, 144 k-points, spin-polarised, light settings) on 4 vCPUs, summing to 80 s.", "r²SCAN single point, 3 runs (12 atoms, spin-polarised, light settings): from 8 s (144 k-points) to 9 s (160 k-points) on 16 vCPUs (AMD EPYC), summing to 25 s.", "r²SCAN relaxation (6 atoms, 360 k-points, 6 steps): 15 s on 4 vCPUs (AMD EPYC).", "r²SCAN relaxation (6 atoms, 768 k-points, 4 steps): 8 s on 16 vCPUs (AMD EPYC).", "r²SCAN single point with band energies (6 atoms, 500 k-points, bands at 348 k-points): 6 s on 16 vCPUs (AMD EPYC).", "Together these used 17 vCPU-minutes."]}}